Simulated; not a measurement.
{"formula": "La2RuCu", "space_group": "P2_1/m", "property": "Bader charges", "method": {"name": "r²SCAN, with Bader's analysis of the density", "program": "our DFT code", "known_error": "In our tests on over 100 crystals, our DFT code's and VASP's mean charges of an element differed by 0.01 e in the median, and by about 0.3 e at most, in perchlorates, where our DFT code's match a calculation with all the electrons."}, "notes": ["A Bader charge is not an oxidation state: in a salt it's usually smaller, and in an alloy it also counts how the atoms share the space.", "Our own script averages the atoms' charges, and gives any maximum of the density on a bond between two like atoms of a non-metal or metalloid to those atoms.", "Electrons between the atoms, as in an electride, count as an atom's unless the density has a maximum there."], "caution": "The crystal's structure or ground state is in some doubt; see the notes after the results.", "structure": {"cell": {"a": 6.143, "b": 4.125, "c": 8.073, "beta": 109.17}, "sites": [["La", "2e", 0.2257, 0.25, 0.4441], ["La", "2e", 0.2261, 0.25, 0.9171], ["Ru", "2e", 0.6607, 0.25, 0.2832], ["Cu", "2e", 0.6397, 0.25, 0.7867]], "relaxed_in": "r²SCAN", "starting_structure": "a calculated one from the Open Quantum Materials Database"}, "values": {"mean_charges_e": {"La": 1.17, "Ru": -1.49, "Cu": -0.85}, "mean_basin_volumes_Å3": {"La": 24.3, "Ru": 26.5, "Cu": 21.6}}, "ground_state": {"method": "r²SCAN", "program": "our DFT code", "energy_above_hull_meV_per_atom": 20, "magnetic_order": "none"}, "notes_on_the_results": {"notes": ["The remaining notes are on the crystal's structure and ground state.", "Learned potentials relaxed some other structures of this formula and put them higher, and DFT didn't calculate them, so one may still be lower."]}, "run_times": {"this_property": ["Our DFT code, r²SCAN single point with Bader charges (8 atoms, 480 k-points): 18 s on 16 vCPUs (AMD EPYC)."]}}